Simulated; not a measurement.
{"formula": "EuPO4", "space_group": "P2_1/c", "property": "relaxed structure and ground state", "method": {"name": "rVV10", "program": "VASP 6.6.1", "in_general": "The crystal is relaxed with density functional theory in VASP, a plane-wave PAW code, using rVV10, a nonlocal van der Waals functional, with spin. DFT starts from a learned potential's guess (PET-MAD or PET-OMat) where that lies near the starting structure, and from the starting structure too where the guess goes far. A few collinear magnetic orders are tried wherever a moment survives, and the relaxation keeps the starting symmetry unless such an order lowers it. All this is at 0 K, for perfectly ordered crystals, without zero-point energy, spin–orbit coupling or a Hubbard U. VASP gives the energies, forces and stresses, and our own optimiser moves the atoms and the cell, with the stress corrected for the finite cutoff.", "caveats": ["The ground state's runs didn't search the filling of the open d or f shell, so a state of lower energy, perhaps with a gap, may have been missed."]}, "caution": "Some of these results are doubtful; see the notes after them.", "structure": {"cell": {"a": 6.451, "b": 6.971, "c": 8.144, "beta": 126.56}, "sites": [["Eu", "4e", 0.1812, 0.1586, 0.2782], ["P", "4e", 0.3104, 0.6629, 0.1971], ["O", "4e", 0.1191, 0.6635, 0.6165], ["O", "4e", 0.1895, 0.5054, 0.2515], ["O", "4e", 0.3378, 0.6038, 0.0266], ["O", "4e", 0.4079, 0.2124, 0.1213]], "relaxed_in": "rVV10", "starting_structure": "a measured one from the Crystallography Open Database", "before_relaxation": {"space_group": "P2_1/c", "cell": {"a": 6.349, "b": 6.862, "c": 8.017, "beta": 126.26}, "sites": [["Eu", "4e", 0.1839, 0.156, 0.2815], ["P", "4e", 0.3101, 0.6615, 0.1971], ["O", "4e", 0.1184, 0.665, 0.6167], ["O", "4e", 0.1896, 0.5012, 0.2487], ["O", "4e", 0.3373, 0.6022, 0.0257], ["O", "4e", 0.4085, 0.2135, 0.1204]]}}, "values": {"volume_Å3_per_atom": 12.26, "density_g_per_cm3": 5.58, "formation_energy_eV_per_atom": -2.876, "band_gap_eV": 0.0, "magnetic_order": "ferromagnetic", "net_spin_moment_μB_per_formula_unit": 6.0, "largest_atomic_spin_moment_μB": 6.04}, "measured": ["Measured at an unlisted temperature: a = 6.349 Å, b = 6.862 Å, c = 8.017 Å and β = 126.26° (Ni et al., American Mineralogist 80, 21, 1995; COD 9001652). The relaxed volume is 4.5% larger. In the measured cell, the relaxed fractional coordinates put every atom within 0.04 Å of its measured place."], "notes_on_the_results": {"notes": ["Relaxed EuPO₄: space group P2_1/c, 24 atoms in the primitive cell, 12.26 Å³ per atom, 5.58 g/cm³", "Neighbours: Eu has 9 O at 2.43 to 2.83 Å [1 more O at 3.20 Å]. P has 4 O (1 at 1.55, 2 at 1.56 and 1 at 1.57 Å). O1 has 1 P at 1.57 Å and 3 Eu (1 at 2.51, 1 at 2.58 and 1 at 2.83 Å). O2 has 1 P at 1.56 Å and 2 Eu at 2.43 and 2.50 Å. O3 has 1 P at 1.56 Å and 2 Eu at 2.45 and 2.54 Å. O4 has 1 P at 1.55 Å and 2 Eu at 2.43 and 2.48 Å. The shortest Eu–P distance is 3.16 Å.", "Formation energy: −2.876 eV per atom, from bcc Eu (space group Im-3m, antiferromagnetic in rVV10), black P (space group Cmce; measured enthalpies usually start from red P or else from white P, which lies higher) and O₂ molecules.", "A moment of about 6 μB marks Eu as trivalent, or nearly so. The real trivalent ion has no moment in its ground state, since its orbital moment, which is left out here, cancels its spin. Functionals also tend to put its one empty majority-spin 4f level too low, which can make a gap far too narrow.", "Magnetism: ferromagnetic, with a net moment of 6.00 μB per formula unit (μ₀M = 0.951 T). The moments within atomic spheres, whose radii are about 0.4 of each atom's shortest bond and so grow with it, are Eu 6.04, O1 −0.03, O2 −0.04, O3 −0.04, O4 −0.05 μB.", "This is the lowest state found from nine collinear starts. On the structure relaxed from parallel spins, rougher runs with fewer k-points give the states these energies in meV per Eu, by the share of Eu–Eu pairs that are opposed: parallel, 0; half at 4.07 Å, none at 4.14 Å, 2/3 at 4.27 Å and half at 5.34 Å, +11.3; half at 4.07 Å, none at 4.14 Å, 1/3 at 4.27 Å and half at 5.34 Å, +14.0; all at 4.07 Å, all at 4.14 Å, 1/3 at 4.27 Å and none at 5.34 Å, +14.7. With the full k-points, and relaxed only where that promised a gain, the best other state lies 11.5 meV per Eu higher. The list leaves out further states, from +14.8 up.", "Band gap (rVV10): none, as the valence and conduction bands overlap, by at least 0.05 eV. The density of states at the Fermi level, averaged over about 0.1 eV, is 1.01 per eV per atom. Its spin polarisation is 100%, in favour of the majority spin. It is a half-metal: the minority spin has a gap of 3.89 eV, with the Fermi level 0.40 eV above the gap's lower edge. But rVV10 puts europium's filled 4f states too high, which often closes a gap, and makes what is said of the two spins unreliable. The electrons here nearly fill whole bands, so the real crystal may well be a semiconductor."], "on_the_method": {"caveats": ["A moment of about 6 μB marks Eu as trivalent, or nearly so. The real trivalent ion has no moment in its ground state, since its orbital moment, which is left out here, cancels its spin. Functionals also tend to put its one empty majority-spin 4f level too low, which can make a gap far too narrow.", "The density of states at the Fermi level, averaged over about 0.1 eV, is 1.01 per eV per atom. Its spin polarisation is 100%, in favour of the majority spin. It is a half-metal: the minority spin has a gap of 3.89 eV, with the Fermi level 0.40 eV above the gap's lower edge. But rVV10 puts europium's filled 4f states too high, which often closes a gap, and makes what is said of the two spins unreliable."]}}, "run_times": {"this_calculation": ["The learned potential PET-OMat, first guess at the structure, which DFT may not use (24 atoms): 8 s on 4 vCPUs (AMD EPYC).", "VASP, rVV10 single point, 15 runs (spin-polarised): from 3.8 min (24 atoms, 16 k-points, light settings) to 8.1 h (48 atoms, 72 k-points) on 32 vCPUs, summing to 16 h.", "The learned potential PET-OMat, finite-difference Hessian to precondition DFT's relaxation (24 atoms): 11 s on 4 vCPUs (AMD EPYC).", "VASP, rVV10 relaxation (24 atoms, 72 k-points, spin-polarised, 5 steps): 68 min on 32 vCPUs (Intel Xeon).", "VASP, rVV10 single point with band energies (24 atoms, 144 k-points, bands at 135 k-points, spin-polarised): 19 min on 32 vCPUs (AMD EPYC).", "Together these used 550 vCPU-hours."]}}